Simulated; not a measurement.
{"formula": "Sr3Ga8Ti3O20", "space_group": "P-1", "property": "electric field gradients and quadrupole couplings", "method": {"name": "r²SCAN+U (U = 1.4 eV on Ti)", "program": "dft", "known_error": "In our tests on 74 crystals, none a known magnet or with a U, 83 quadrupole couplings lay typically 10% from the measured ones, but small ones can be far off, and in four salts with nearly degenerate d orbitals Fe's Mössbauer splittings were mostly 1.6 to 3 times too large."}, "notes": ["The gradients are for atoms at rest. Vzz is the tensor's principal value of largest size. A coupling is the size of eQVzz/h, for the isotope's tabulated quadrupole moment Q (Stone, IAEA, INDC(NDS)-0833, 2021). A site's number counts its element's sites in the structure's order.", "The gradients are those of the magnetic state, whose order, uneven filling of the orbitals or slight distortion can give a site a gradient or an asymmetry that the structure's symmetry forbids. Where it makes a site's atoms differ, the largest is given. An NQR line leaves out the hyperfine field of that order, which would split it.", "The remaining notes are on the crystal's structure and ground state.", "The crystal's structure is within 0.1 Å of space group C2/m.", "r²SCAN+U can choose the wrong magnetic order, or give one to a crystal that really has none.", "A U can give moments to a compound with one d electron that really has none, as it does the metal SrVO₃, and VO₂, whose ions really pair.", "With a U, an order of the d orbitals can distort a crystal far more than it really does."], "caution": "Some of these results are doubtful; see the notes after them.", "structure": {"cell": {"a": 5.132, "b": 9.773, "c": 9.831, "alpha": 73.65, "beta": 75.32, "gamma": 75.4}, "sites": [["Sr", "1a", 0, 0, 0], ["Sr", "2i", 0.2877, 0.7211, 0.7243], ["Ga", "2i", 0.1679, 0.5766, 0.1409], ["Ga", "2i", 0.1693, 0.1404, 0.5759], ["Ga", "2i", 0.3437, 0.0118, 0.2788], ["Ga", "2i", 0.3481, 0.2786, 0.0101], ["Ti", "1g", 0, 0.5, 0.5], ["Ti", "2i", 0.4932, 0.3651, 0.6353], ["O", "2i", 0.01, 0.7164, 0.997], ["O", "2i", 0.0144, 0.9956, 0.7155], ["O", "2i", 0.0954, 0.6943, 0.4563], ["O", "2i", 0.0985, 0.4612, 0.6951], ["O", "2i", 0.3543, 0.1245, 0.3956], ["O", "2i", 0.3554, 0.3958, 0.1235], ["O", "2i", 0.3893, 0.4371, 0.4297], ["O", "2i", 0.4211, 0.67, 0.1654], ["O", "2i", 0.4307, 0.1658, 0.6644], ["O", "2i", 0.4969, 0.9062, 0.9045]], "relaxed_in": "r²SCAN+U (U = 1.4 eV on Ti)", "starting_structure": "a calculated one from the Materials Project"}, "values": {"sites": {"Sr1": {"Vzz_1e21_V_per_m2": -11.5, "asymmetry": 0.49, "isotope": "87Sr", "quadrupole_coupling_size_MHz": 85.1, "highest_NQR_line_MHz": 13.9}, "Sr2": {"Vzz_1e21_V_per_m2": -5.34, "asymmetry": 0.1, "isotope": "87Sr", "quadrupole_coupling_size_MHz": 39.4, "highest_NQR_line_MHz": 6.55}, "Ga1": {"Vzz_1e21_V_per_m2": -4.75, "asymmetry": 0.92, "Vzz_axis": "at 19° to its shortest bond (to O)", "isotope": "69Ga", "quadrupole_coupling_size_MHz": 19.6, "highest_NQR_line_MHz": 11.1}, "Ga2": {"Vzz_1e21_V_per_m2": -5.0, "asymmetry": 0.92, "Vzz_axis": "at 17° to its shortest bond (to O)", "isotope": "69Ga", "quadrupole_coupling_size_MHz": 20.7, "highest_NQR_line_MHz": 11.7}, "Ga3": {"Vzz_1e21_V_per_m2": 2.21, "asymmetry": 0.62, "Vzz_axis": "at 60° to its shortest bond (to O)", "isotope": "69Ga", "quadrupole_coupling_size_MHz": 9.14, "highest_NQR_line_MHz": 4.86}, "Ga4": {"Vzz_1e21_V_per_m2": 1.13, "asymmetry": 0.4, "Vzz_axis": "at 56° to its shortest bond (to O)", "isotope": "69Ga", "quadrupole_coupling_size_MHz": 4.69, "highest_NQR_line_MHz": 2.4}, "Ti1": {"Vzz_1e21_V_per_m2": -3.61, "asymmetry": 0.41, "isotope": "49Ti", "quadrupole_coupling_size_MHz": 21.5, "highest_NQR_line_MHz": 4.54}, "Ti2": {"Vzz_1e21_V_per_m2": 7.35, "asymmetry": 0.45, "isotope": "49Ti", "quadrupole_coupling_size_MHz": 43.9, "highest_NQR_line_MHz": 9.21}, "O1": {"Vzz_1e21_V_per_m2": 6.01, "asymmetry": 0.89, "isotope": "17O", "quadrupole_coupling_size_MHz": 3.72, "highest_NQR_line_MHz": 1.0}, "O2": {"Vzz_1e21_V_per_m2": 6.08, "asymmetry": 0.91, "isotope": "17O", "quadrupole_coupling_size_MHz": 3.76, "highest_NQR_line_MHz": 1.01}, "O3": {"Vzz_1e21_V_per_m2": 5.49, "asymmetry": 0.67, "isotope": "17O", "quadrupole_coupling_size_MHz": 3.4, "highest_NQR_line_MHz": 0.95}, "O4": {"Vzz_1e21_V_per_m2": 5.09, "asymmetry": 0.59, "isotope": "17O", "quadrupole_coupling_size_MHz": 3.15, "highest_NQR_line_MHz": 0.892}, "O5": {"Vzz_1e21_V_per_m2": 7.86, "asymmetry": 0.79, "isotope": "17O", "quadrupole_coupling_size_MHz": 4.87, "highest_NQR_line_MHz": 1.33}, "O6": {"Vzz_1e21_V_per_m2": 7.86, "asymmetry": 0.77, "isotope": "17O", "quadrupole_coupling_size_MHz": 4.87, "highest_NQR_line_MHz": 1.34}, "O7": {"Vzz_1e21_V_per_m2": 0.93, "asymmetry": 0.47, "isotope": "17O", "quadrupole_coupling_size_MHz": 0.576, "highest_NQR_line_MHz": 0.166}, "O8": {"Vzz_1e21_V_per_m2": -5.9, "asymmetry": 0.73, "isotope": "17O", "quadrupole_coupling_size_MHz": 3.65, "highest_NQR_line_MHz": 1.01}, "O9": {"Vzz_1e21_V_per_m2": -5.87, "asymmetry": 0.81, "isotope": "17O", "quadrupole_coupling_size_MHz": 3.64, "highest_NQR_line_MHz": 0.992}, "O10": {"Vzz_1e21_V_per_m2": 6.72, "asymmetry": 0.83, "isotope": "17O", "quadrupole_coupling_size_MHz": 4.16, "highest_NQR_line_MHz": 1.13}}}, "ground_state": {"method": "r²SCAN+U", "program": "dft", "energy_above_hull_meV_per_atom": 48, "magnetic_order": "antiferromagnetic", "kind_of_order_is_decided_in_this_method": false}, "notes_on_the_results": {"notes": ["By Löwdin's projections, Ga1's p orbital along the axis of Vzz holds 0.44 electrons, and the two across it 0.42 each on average; Ga2's p orbital along the axis of Vzz holds 0.44 electrons, and the two across it 0.42 each on average; Ga3's p orbital along the axis of Vzz holds 0.43 electrons, and the two across it 0.43 each on average. These counts move charge from anions to cations, so they compare only between sites with like neighbours, and to about 0.03 electron. In our tests an imbalance of under 0.2 electron followed the gradient poorly.", "Where the asymmetry is near 1, Vzz's sign and axis say little.", "The remaining notes are on the crystal's structure and ground state.", "The crystal's relaxation began in space group C2/m with 34 atoms in the primitive cell, and didn't keep that symmetry.", "Against the structure on which the magnetic orders were first compared, the lowest one's relaxation strains the crystal by up to 1.2% and shifts atoms by up to 0.11 Å.", "The electrons with a U may settle in several states, and this is the lowest that a search found in this cell."]}, "run_times": {"this_property": ["r²SCAN+U single point with electric field gradients (68 atoms, 48 k-points, spin-polarised): 8.0 min on 16 vCPUs (AMD EPYC).", "r²SCAN+U single point (68 atoms, 48 k-points, spin-polarised): 15 min on 16 vCPUs (AMD EPYC).", "Together these used 6.2 vCPU-hours."]}}